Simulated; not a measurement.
{"material": "amorphous Sr₀.₉Al₀.₁O₁.₀₅ on InP", "family": "amorphous insulators on silicon, germanium and other cubic channels", "design": {"channel": "InP", "host": "Sr", "guest": "Al", "share": 0.1, "nitrogen": 0}, "what": "one periodic stack of amorphous Sr₀.₉Al₀.₁O₁.₀₅ and InP(001), with two interfaces", "formula": "Al6In48Sr58O79P40", "method": "A stack is periodic, with two abrupt interfaces on InP(001), and has no native oxide, interlayer, hydrogen or fixed charge. Both of the channel's faces end in In. The insulator has just enough extra anions to take the electrons of the faces' cut bonds. The insulator was melted and quenched between the faces by the learned potential PET-MAD, with every mass set to 25 u, under restraints that keep the channel whole, its back bonds free of anions, the anions apart and the film unpolarised. Then r²SCAN relaxed it for up to about eight steps at one k-point, with the channel's inner planes held, and lined up the two sides by the potentials at their atoms. The insulator's edges are medians over 6 cells of the glass alone, which PET-MAD quenched and r²SCAN relaxed. They are from PBE0 with 1/ε∞ of exact exchange, in one snapshot of PET-MAD's zero-point and 300 K vibrations. The channel's edges are HSE06's at r²SCAN's lattice, with the valence edge raised as spin–orbit coupling raises r²SCAN's. The code is our DFT code, but for the channel's lattice and spin–orbit shift and the glass's ε∞, which are VASP's.", "check_against_measurements": {"summary": "This method failed its check, against internal photoemission from one group on 12 channels and photoemission from seven groups on silicon. Between channels, a change in the insulator's conduction edge over the channel's valence edge was 0.68 eV off (root mean square), where 0.5 was allowed and predicting no change gives 0.70. A change of insulator was 0.69 eV off for electrons, against 0.64, and 0.87 for holes, against 0.92. Without silica, both were about twice as far off as predicting no change. Against internal photoemission, the conduction edges of insulators other than silica lay 0.5 eV too low on silicon, on average, and 0.5 eV too high on germanium. Barriers for holes were 0.7 eV too high on average, and Al₂O₃'s and HfO₂'s on silicon 0.9 to 2.3 eV too high. Nine of the alloy channels weren't compared, SiGe among them. The channel's gap, which the barrier for electrons subtracts, is unchecked, as are the density, the permittivity and the bonds.", "properties": {}}, "caveats": ["The potential feels no long-range field, and it sets where the ions near the interface end up, and so the interface's dipole. Melting eight pairs again in r²SCAN moved their mean barriers by up to 0.7 eV, and the standard errors leave that out.", "A stack has a gap if r²SCAN gives it over 0.3 eV at its one k-point. The others are averaged in, and the mean is unsound if they are the majority.", "By our own rule, a cell is partly crystallised if its cations' strongest Bragg peak is over half a perfect crystal's. Glassy ones have 0.15 to 0.4 of it, and some lie between.", "The hybrid's gaps of these glasses can miss those of real films by about 2 eV either way. Silica's is 9.9 eV against a measured 8.9 (Afanas'ev and Stesmans, 2000)."], "this_stack": {"electron_barrier_ev": 1.985, "hole_barrier_ev": 1.197, "r2scan_gap_at_one_k_point_ev": 1.452}, "mean_of_all_stacks": {"electron_barrier_ev": 1.925, "hole_barrier_ev": 1.256, "percent_with_a_gap": 100.0}, "partly_crystallised": false, "strongest_bragg_peak_of_the_cations": 0.235, "mean_atom_of_the_channel_faces": {"bonds_to_insulator_anions": 2.062, "bonds_to_insulator_cations": 0.062, "bonds_along_the_face": 0.0, "share_with_under_four_bonds": 0.062}, "largest_force_left_ev_angstrom": 0.068, "quench_ps": 13.8, "structure_from_learned_potential": {"lattice_angstrom": [[11.81, 0.0, 0.0], [0.0, 11.81, 0.0], [0.0, 0.0, 36.084]], "sites_fractional": [["In", 0.0031, 0.992, 0.3992], ["In", 0.2354, 0.2219, 0.4099], ["In", 0.0162, 0.5194, 0.4111], ["In", 0.2379, 0.7497, 0.4141], ["In", 0.5204, 0.0126, 0.41], ["In", 0.7429, 0.2344, 0.4144], ["In", 0.4911, 0.4909, 0.4057], ["In", 0.7778, 0.7666, 0.4235], ["P", 0.1298, 0.3747, 0.3707], ["P", 0.3809, 0.1243, 0.369], ["P", 0.1339, 0.8647, 0.3647], ["P", 0.3732, 0.6329, 0.3711], ["P", 0.6316, 0.3715, 0.3717], ["P", 0.8697, 0.1284, 0.3675], ["P", 0.6345, 0.867, 0.3734], ["P", 0.8721, 0.6291, 0.373], ["In", 0.0017, 0.253, 0.328], ["In", 0.254, 0.0018, 0.3269], ["In", 0.9955, 0.7446, 0.3274], ["In", 0.2504, 0.5006, 0.328], ["In", 0.5008, 0.2512, 0.3274], ["In", 0.7465, 0.996, 0.3282], ["In", 0.5045, 0.7545, 0.3289], ["In", 0.7541, 0.5037, 0.3289], ["P", 0.125, 0.125, 0.2864], ["P", 0.375, 0.375, 0.2864], ["P", 0.125, 0.625, 0.2864], ["P", 0.375, 0.875, 0.2864], ["P", 0.625, 0.125, 0.2864], ["P", 0.875, 0.375, 0.2864], ["P", 0.625, 0.625, 0.2864], ["P", 0.875, 0.875, 0.2864], ["In", 0.0, 0.0, 0.2455], ["In", 0.25, 0.25, 0.2455], ["In", 0.0, 0.5, 0.2455], ["In", 0.25, 0.75, 0.2455], ["In", 0.5, 0.0, 0.2455], ["In", 0.75, 0.25, 0.2455], ["In", 0.5, 0.5, 0.2455], ["In", 0.75, 0.75, 0.2455], ["P", 0.125, 0.375, 0.2046], ["P", 0.375, 0.125, 0.2046], ["P", 0.125, 0.875, 0.2046], ["P", 0.375, 0.625, 0.2046], ["P", 0.625, 0.375, 0.2046], ["P", 0.875, 0.125, 0.2046], ["P", 0.625, 0.875, 0.2046], ["P", 0.875, 0.625, 0.2046], ["In", 0.0, 0.25, 0.1636], ["In", 0.25, 0.0, 0.1636], ["In", 0.0, 0.75, 0.1636], ["In", 0.25, 0.5, 0.1636], ["In", 0.5, 0.25, 0.1636], ["In", 0.75, 0.0, 0.1636], ["In", 0.5, 0.75, 0.1636], ["In", 0.75, 0.5, 0.1636], ["P", 0.125, 0.125, 0.1227], ["P", 0.375, 0.375, 0.1227], ["P", 0.125, 0.625, 0.1227], ["P", 0.375, 0.875, 0.1227], ["P", 0.625, 0.125, 0.1227], ["P", 0.875, 0.375, 0.1227], ["P", 0.625, 0.625, 0.1227], ["P", 0.875, 0.875, 0.1227], ["In", 0.0019, 0.0019, 0.0817], ["In", 0.2492, 0.2487, 0.0835], ["In", 0.9937, 0.5058, 0.0814], ["In", 0.2479, 0.7538, 0.0817], ["In", 0.5032, 0.9972, 0.0824], ["In", 0.7466, 0.2549, 0.0827], ["In", 0.4992, 0.5041, 0.082], ["In", 0.7506, 0.746, 0.0808], ["P", 0.1309, 0.3801, 0.0433], ["P", 0.3651, 0.1148, 0.0437], ["P", 0.1253, 0.8804, 0.038], ["P", 0.38, 0.6339, 0.0407], ["P", 0.6279, 0.3847, 0.0403], ["P", 0.8824, 0.1385, 0.043], ["P", 0.631, 0.8766, 0.0409], ["P", 0.8652, 0.6198, 0.036], ["In", 0.9885, 0.2812, 0.0028], ["In", 0.2808, 0.9743, 0.997], ["In", 0.0056, 0.7427, 0.0005], ["In", 0.2319, 0.5243, 0.0051], ["In", 0.506, 0.2339, 0.0104], ["In", 0.7485, 0.0214, 0.0049], ["In", 0.4982, 0.7676, 0.9985], ["In", 0.768, 0.4692, 0.9899], ["Sr", 0.5637, 0.9157, 0.8364], ["Sr", 0.1144, 0.5337, 0.8278], ["Sr", 0.816, 0.0491, 0.8546], ["Sr", 0.7953, 0.0168, 0.4748], ["O", 0.4589, 0.2817, 0.9578], ["O", 0.192, 0.0693, 0.7628], ["Sr", 0.2591, 0.2694, 0.9534], ["Sr", 0.2802, 0.4167, 0.7362], ["Sr", 0.1736, 0.6321, 0.5622], ["O", 0.7146, 0.0972, 0.5332], ["O", 0.2446, 0.1441, 0.652], ["Sr", 0.2233, 0.7698, 0.6663], ["O", 0.285, 0.6148, 0.7808], ["Sr", 0.3695, 0.1393, 0.7883], ["Sr", 0.4941, 0.4692, 0.5205], ["Sr", 0.4385, 0.7108, 0.7293], ["Al", 0.2235, 0.2935, 0.657], ["O", 0.4906, 0.8298, 0.7792], ["O", 0.0017, 0.0279, 0.8851], ["Al", 0.0933, 0.972, 0.5459], ["Sr", 0.7522, 0.4608, 0.8783], ["O", 0.6753, 0.8354, 0.4703], ["Sr", 0.6642, 0.5469, 0.6818], ["O", 0.7619, 0.8355, 0.6251], ["O", 0.4613, 0.2562, 0.5537], ["O", 0.648, 0.7676, 0.7051], ["O", 0.6045, 0.6514, 0.5201], ["O", 0.8811, 0.8308, 0.7526], ["Sr", 0.6933, 0.7123, 0.7697], ["Sr", 0.9926, 0.8113, 0.8752], ["O", 0.6843, 0.4002, 0.8182], ["Sr", 0.2243, 0.2915, 0.5509], ["Sr", 0.5709, 0.9668, 0.7325], ["Sr", 0.0156, 0.0087, 0.9489], ["O", 0.2191, 0.8032, 0.7373], ["Sr", 0.386, 0.489, 0.62], ["Sr", 0.3835, 0.0018, 0.9055], ["O", 0.75, 0.4212, 0.556], ["O", 0.1195, 0.3358, 0.6916], ["O", 0.1266, 0.6336, 0.4369], ["O", 0.0141, 0.014, 0.505], ["O", 0.2963, 0.4886, 0.5343], ["O", 0.0185, 0.4348, 0.46], ["O", 0.8039, 0.0092, 0.9518], ["Sr", 0.7668, 0.0343, 0.6458], ["O", 0.8514, 0.3206, 0.7467], ["O", 0.1338, 0.6644, 0.8843], ["Sr", 0.5065, 0.52, 0.809], ["O", 0.5625, 0.6044, 0.6258], ["O", 0.1786, 0.3594, 0.6149], ["O", 0.4047, 0.8615, 0.682], ["Sr", 0.1096, 0.0489, 0.8275], ["Sr", 0.3906, 0.0672, 0.5842], ["Sr", 0.0325, 0.7887, 0.4811], ["Al", 0.9604, 0.7668, 0.7885], ["O", 0.2139, 0.0628, 0.547], ["O", 0.9736, 0.4301, 0.8707], ["Sr", 0.7501, 0.8049, 0.9362], ["O", 0.6862, 0.4209, 0.9423], ["Sr", 0.2625, 0.6833, 0.9317], ["Al", 0.179, 0.6644, 0.7494], ["O", 0.9393, 0.1357, 0.8053], ["Sr", 0.814, 0.0785, 0.7547], ["O", 0.1169, 0.0967, 0.4265], ["Sr", 0.2861, 0.834, 0.8009], ["O", 0.7967, 0.7776, 0.5394], ["O", 0.0006, 0.9952, 0.5839], ["O", 0.7738, 0.24, 0.8778], ["O", 0.0623, 0.2107, 0.9581], ["Sr", 0.2406, 0.0259, 0.4776], ["O", 0.352, 0.3586, 0.672], ["Sr", 0.0298, 0.2334, 0.4715], ["O", 0.2458, 0.0614, 0.9499], ["Sr", 0.6321, 0.3464, 0.7512], ["O", 0.6425, 0.3515, 0.6828], ["O", 0.5527, 0.0786, 0.8841], ["O", 0.9083, 0.8867, 0.4349], ["O", 0.866, 0.7096, 0.8207], ["Sr", 0.827, 0.2732, 0.6819], ["O", 0.0581, 0.8581, 0.8106], ["O", 0.8141, 0.6506, 0.4693], ["O", 0.3266, 0.986, 0.8426], ["O", 0.4331, 0.9965, 0.458], ["Sr", 0.596, 0.2236, 0.8361], ["O", 0.4391, 0.117, 0.7285], ["O", 0.481, 0.9526, 0.5389], ["Sr", 0.2336, 0.4693, 0.4696], ["O", 0.5728, 0.5524, 0.7477], ["Sr", 0.8873, 0.3307, 0.8121], ["O", 0.9198, 0.4078, 0.97], ["Sr", 0.6492, 0.1865, 0.9307], ["O", 0.0458, 0.8691, 0.6671], ["Sr", 0.7136, 0.6114, 0.579], ["Sr", 0.6626, 0.9293, 0.5643], ["Sr", 0.058, 0.2185, 0.7451], ["Al", 0.7223, 0.7245, 0.5007], ["Sr", 0.9412, 0.797, 0.5885], ["Sr", 0.0514, 0.931, 0.7322], ["Sr", 0.0496, 0.0742, 0.642], ["O", 0.5831, 0.0672, 0.6175], ["Sr", 0.2928, 0.0193, 0.7031], ["Sr", 0.9573, 0.2574, 0.9032], ["O", 0.8561, 0.2078, 0.6164], ["O", 0.1069, 0.8217, 0.5437], ["Sr", 0.9065, 0.1425, 0.5517], ["O", 0.6324, 0.6664, 0.8378], ["O", 0.8771, 0.5611, 0.6821], ["O", 0.3702, 0.8488, 0.9676], ["O", 0.2986, 0.4863, 0.9534], ["Sr", 0.5628, 0.8044, 0.6449], ["O", 0.6127, 0.1153, 0.9917], ["O", 0.5869, 0.6785, 0.9607], ["Sr", 0.9834, 0.4837, 0.7324], ["O", 0.7479, 0.86, 0.8697], ["Sr", 0.5287, 0.126, 0.5002], ["O", 0.124, 0.6334, 0.9781], ["O", 0.1034, 0.3896, 0.7804], ["O", 0.1781, 0.5844, 0.709], ["O", 0.6396, 0.1121, 0.438], ["O", 0.2448, 0.2578, 0.4664], ["Sr", 0.6555, 0.245, 0.58], ["Sr", 0.991, 0.5659, 0.9229], ["Sr", 0.4618, 0.8192, 0.4901], ["O", 0.6518, 0.059, 0.7988], ["O", 0.9613, 0.7981, 0.9487], ["Sr", 0.0892, 0.5236, 0.649], ["Sr", 0.5049, 0.4853, 0.9581], ["O", 0.0441, 0.6523, 0.7715], ["O", 0.6919, 0.1048, 0.7018], ["O", 0.8255, 0.2539, 0.4634], ["O", 0.4463, 0.3251, 0.795], ["Sr", 0.5126, 0.2041, 0.6727], ["Al", 0.7595, 0.7177, 0.8551], ["Sr", 0.9379, 0.3943, 0.5864], ["O", 0.9898, 0.5912, 0.5915], ["Sr", 0.8418, 0.4432, 0.4928], ["O", 0.9544, 0.0932, 0.7027], ["O", 0.8218, 0.6527, 0.8946], ["O", 0.4425, 0.4756, 0.4577], ["Sr", 0.8584, 0.7663, 0.6834], ["O", 0.2473, 0.6281, 0.6223], ["O", 0.2514, 0.8206, 0.4655], ["O", 0.0198, 0.3054, 0.5352]]}, "structure_after_r2scan": {"lattice_angstrom": [[11.81, 0.0, 0.0], [0.0, 11.81, 0.0], [0.0, 0.0, 36.084]], "sites_fractional": [["In", 0.0013, 0.992, 0.3988], ["In", 0.2328, 0.2217, 0.4099], ["In", 0.0115, 0.5192, 0.4096], ["In", 0.2347, 0.7488, 0.4133], ["In", 0.5187, 0.0118, 0.4099], ["In", 0.7411, 0.233, 0.4136], ["In", 0.4895, 0.4907, 0.4048], ["In", 0.7742, 0.7683, 0.422], ["P", 0.1295, 0.3753, 0.3699], ["P", 0.3799, 0.1257, 0.3688], ["P", 0.1329, 0.866, 0.3638], ["P", 0.3725, 0.6336, 0.3702], ["P", 0.6313, 0.3721, 0.3709], ["P", 0.8695, 0.1289, 0.3665], ["P", 0.6326, 0.8679, 0.3724], ["P", 0.8693, 0.6304, 0.3717], ["In", 0.0024, 0.2535, 0.328], ["In", 0.2545, 0.0029, 0.3271], ["In", 0.9955, 0.7445, 0.3274], ["In", 0.2505, 0.5003, 0.3281], ["In", 0.5007, 0.2513, 0.3276], ["In", 0.7461, 0.9959, 0.3282], ["In", 0.5045, 0.7543, 0.3287], ["In", 0.7533, 0.5033, 0.3286], ["P", 0.125, 0.125, 0.2864], ["P", 0.375, 0.375, 0.2864], ["P", 0.125, 0.625, 0.2864], ["P", 0.375, 0.875, 0.2864], ["P", 0.625, 0.125, 0.2864], ["P", 0.875, 0.375, 0.2864], ["P", 0.625, 0.625, 0.2864], ["P", 0.875, 0.875, 0.2864], ["In", 0.0, 0.0, 0.2455], ["In", 0.25, 0.25, 0.2455], ["In", 0.0, 0.5, 0.2455], ["In", 0.25, 0.75, 0.2455], ["In", 0.5, 0.0, 0.2455], ["In", 0.75, 0.25, 0.2455], ["In", 0.5, 0.5, 0.2455], ["In", 0.75, 0.75, 0.2455], ["P", 0.125, 0.375, 0.2046], ["P", 0.375, 0.125, 0.2046], ["P", 0.125, 0.875, 0.2046], ["P", 0.375, 0.625, 0.2046], ["P", 0.625, 0.375, 0.2046], ["P", 0.875, 0.125, 0.2046], ["P", 0.625, 0.875, 0.2046], ["P", 0.875, 0.625, 0.2046], ["In", 0.0, 0.25, 0.1636], ["In", 0.25, 0.0, 0.1636], ["In", 0.0, 0.75, 0.1636], ["In", 0.25, 0.5, 0.1636], ["In", 0.5, 0.25, 0.1636], ["In", 0.75, 0.0, 0.1636], ["In", 0.5, 0.75, 0.1636], ["In", 0.75, 0.5, 0.1636], ["P", 0.125, 0.125, 0.1227], ["P", 0.375, 0.375, 0.1227], ["P", 0.125, 0.625, 0.1227], ["P", 0.375, 0.875, 0.1227], ["P", 0.625, 0.125, 0.1227], ["P", 0.875, 0.375, 0.1227], ["P", 0.625, 0.625, 0.1227], ["P", 0.875, 0.875, 0.1227], ["In", 0.0016, 0.0035, 0.0806], ["In", 0.2482, 0.2483, 0.0827], ["In", 0.9924, 0.5057, 0.0804], ["In", 0.2474, 0.7527, 0.0818], ["In", 0.5028, 0.9969, 0.0821], ["In", 0.7451, 0.256, 0.0812], ["In", 0.5026, 0.4976, 0.0813], ["In", 0.7546, 0.744, 0.0811], ["P", 0.1198, 0.3708, 0.0409], ["P", 0.3628, 0.1099, 0.0423], ["P", 0.1253, 0.8754, 0.0377], ["P", 0.3758, 0.6254, 0.0416], ["P", 0.6218, 0.3781, 0.0364], ["P", 0.8789, 0.1398, 0.0403], ["P", 0.6298, 0.8707, 0.0411], ["P", 0.8603, 0.6168, 0.0358], ["In", 0.963, 0.2935, 0.9968], ["In", 0.2892, 0.955, 0.9968], ["In", 0.0031, 0.7367, 0.0002], ["In", 0.2263, 0.5179, 0.0052], ["In", 0.5057, 0.2199, 0.0055], ["In", 0.7437, 0.0157, 0.0043], ["In", 0.5087, 0.742, 0.0004], ["In", 0.7358, 0.4914, 0.9831], ["Sr", 0.5672, 0.9038, 0.837], ["Sr", 0.1268, 0.5201, 0.8276], ["Sr", 0.8214, 0.0342, 0.8495], ["Sr", 0.792, 0.016, 0.4755], ["O", 0.439, 0.2553, 0.9532], ["O", 0.1959, 0.0556, 0.7621], ["Sr", 0.2401, 0.2495, 0.9662], ["Sr", 0.2859, 0.4066, 0.7374], ["Sr", 0.1775, 0.6367, 0.5621], ["O", 0.7083, 0.0986, 0.5326], ["O", 0.25, 0.1309, 0.6515], ["Sr", 0.2203, 0.7529, 0.6674], ["O", 0.2934, 0.6019, 0.7794], ["Sr", 0.3742, 0.1272, 0.7876], ["Sr", 0.4881, 0.466, 0.5196], ["Sr", 0.4417, 0.7022, 0.7296], ["Al", 0.2294, 0.2804, 0.6574], ["O", 0.4904, 0.8241, 0.7793], ["O", 0.0072, 0.0154, 0.8831], ["Al", 0.0839, 0.9743, 0.545], ["Sr", 0.7637, 0.4423, 0.879], ["O", 0.6698, 0.8358, 0.4675], ["Sr", 0.6625, 0.5403, 0.6802], ["O", 0.7571, 0.8296, 0.6228], ["O", 0.4538, 0.2582, 0.5521], ["O", 0.6486, 0.7567, 0.7042], ["O", 0.5957, 0.6549, 0.5172], ["O", 0.887, 0.7956, 0.7489], ["Sr", 0.6972, 0.7035, 0.7692], ["Sr", 0.9955, 0.8004, 0.8744], ["O", 0.6879, 0.3952, 0.8176], ["Sr", 0.2179, 0.2956, 0.55], ["Sr", 0.581, 0.9574, 0.7342], ["Sr", 0.0154, 0.0036, 0.9489], ["O", 0.2185, 0.7912, 0.7379], ["Sr", 0.387, 0.4755, 0.6213], ["Sr", 0.3888, 0.0327, 0.9054], ["O", 0.7371, 0.4267, 0.5542], ["O", 0.12, 0.3229, 0.6897], ["O", 0.1204, 0.6344, 0.4348], ["O", 0.0052, 0.0187, 0.504], ["O", 0.2894, 0.4895, 0.5314], ["O", 0.0147, 0.4316, 0.4575], ["O", 0.8051, 0.9976, 0.9519], ["Sr", 0.7665, 0.0317, 0.6444], ["O", 0.8506, 0.3089, 0.7452], ["O", 0.1416, 0.6576, 0.8826], ["Sr", 0.5114, 0.5128, 0.8087], ["O", 0.5592, 0.5989, 0.6247], ["O", 0.1953, 0.3489, 0.6147], ["O", 0.4009, 0.8437, 0.6811], ["Sr", 0.1147, 0.0326, 0.8253], ["Sr", 0.3824, 0.0713, 0.5844], ["Sr", 0.0242, 0.7845, 0.4803], ["Al", 0.9626, 0.7463, 0.7879], ["O", 0.2044, 0.0652, 0.5461], ["O", 0.983, 0.4216, 0.8679], ["Sr", 0.7611, 0.7969, 0.9366], ["O", 0.6711, 0.3974, 0.9377], ["Sr", 0.2588, 0.6825, 0.9331], ["Al", 0.1828, 0.6512, 0.7497], ["O", 0.9497, 0.1328, 0.8042], ["Sr", 0.8159, 0.0965, 0.7515], ["O", 0.1155, 0.096, 0.4255], ["Sr", 0.2906, 0.8242, 0.8009], ["O", 0.7907, 0.7798, 0.5367], ["O", 0.992, 0.9947, 0.5834], ["O", 0.7906, 0.2275, 0.8733], ["O", 0.0417, 0.2168, 0.9532], ["Sr", 0.2362, 0.0231, 0.4781], ["O", 0.3556, 0.3455, 0.6742], ["Sr", 0.0258, 0.2303, 0.472], ["O", 0.2337, 0.0442, 0.952], ["Sr", 0.6314, 0.3447, 0.7497], ["O", 0.6422, 0.3456, 0.6814], ["O", 0.5668, 0.0735, 0.881], ["O", 0.9051, 0.8869, 0.4334], ["O", 0.8648, 0.6967, 0.8203], ["Sr", 0.8307, 0.2806, 0.6787], ["O", 0.0534, 0.8475, 0.8084], ["O", 0.8097, 0.6516, 0.4674], ["O", 0.333, 0.9832, 0.8427], ["O", 0.4279, 0.9968, 0.4569], ["Sr", 0.6055, 0.2148, 0.8337], ["O", 0.4432, 0.0987, 0.7286], ["O", 0.4745, 0.9567, 0.5378], ["Sr", 0.2275, 0.4695, 0.4683], ["O", 0.5765, 0.5445, 0.747], ["Sr", 0.894, 0.3285, 0.8096], ["O", 0.8977, 0.4306, 0.9694], ["Sr", 0.6728, 0.1731, 0.9278], ["O", 0.0441, 0.857, 0.6659], ["Sr", 0.6993, 0.6174, 0.5766], ["Sr", 0.6555, 0.9316, 0.5644], ["Sr", 0.0657, 0.2068, 0.7438], ["Al", 0.716, 0.7254, 0.4984], ["Sr", 0.9363, 0.7936, 0.5866], ["Sr", 0.0471, 0.9169, 0.7322], ["Sr", 0.055, 0.0584, 0.6426], ["O", 0.5795, 0.0677, 0.6157], ["Sr", 0.2962, 0.0024, 0.7034], ["Sr", 0.9837, 0.2322, 0.8905], ["O", 0.8411, 0.213, 0.614], ["O", 0.1004, 0.8247, 0.5414], ["Sr", 0.8995, 0.1464, 0.5525], ["O", 0.63, 0.6666, 0.8373], ["O", 0.8773, 0.5357, 0.6775], ["O", 0.3866, 0.8317, 0.9679], ["O", 0.2852, 0.4729, 0.953], ["Sr", 0.5601, 0.7975, 0.645], ["O", 0.6046, 0.0972, 0.9854], ["O", 0.6132, 0.6337, 0.9695], ["Sr", 0.9889, 0.4749, 0.7309], ["O", 0.7558, 0.8487, 0.8703], ["Sr", 0.5231, 0.1272, 0.5001], ["O", 0.1215, 0.6287, 0.9778], ["O", 0.1056, 0.3787, 0.7788], ["O", 0.1764, 0.5732, 0.7086], ["O", 0.6375, 0.1119, 0.4369], ["O", 0.2399, 0.2583, 0.4657], ["Sr", 0.6467, 0.246, 0.5806], ["Sr", 0.9978, 0.5517, 0.9218], ["Sr", 0.4566, 0.8196, 0.4899], ["O", 0.6621, 0.0462, 0.7973], ["O", 0.9673, 0.7927, 0.9472], ["Sr", 0.0939, 0.508, 0.6468], ["Sr", 0.4865, 0.4527, 0.952], ["O", 0.0519, 0.6336, 0.7737], ["O", 0.691, 0.0966, 0.6998], ["O", 0.8225, 0.2536, 0.4624], ["O", 0.451, 0.3162, 0.7916], ["Sr", 0.5151, 0.1916, 0.6737], ["Al", 0.7608, 0.706, 0.8556], ["Sr", 0.9182, 0.4039, 0.5857], ["O", 0.9944, 0.5908, 0.5897], ["Sr", 0.8428, 0.4406, 0.4928], ["O", 0.9564, 0.0832, 0.7015], ["O", 0.8224, 0.6386, 0.8949], ["O", 0.4367, 0.4694, 0.4559], ["Sr", 0.8587, 0.7505, 0.6806], ["O", 0.2497, 0.6168, 0.6218], ["O", 0.2485, 0.8179, 0.4645], ["O", 0.0043, 0.3145, 0.5341]]}, "definitions": "The barrier for holes is the channel's valence edge less the insulator's, and that for electrons is the insulator's conduction edge less the channel's. By our own rule, the glass's valence edge passes over one filled level for every 20 anions, which in oxides usually puts it 0.2 to 0.7 eV under the highest, and with nitrogen can put it further. Its conduction edge passes over up to as many empty levels that are spread over fewer than ten atoms.", "run_times": ["r²SCAN and HSE06 on the channel's crystal in our DFT code (8 atoms): 28 s on 16 vCPUs (AMD EPYC).", "melt, quench and vibrations of the glass with PET-MAD, 6 runs (113 atoms): 2,340 to 8,472 s each on 4 vCPUs (AMD EPYC).", "r²SCAN relaxation of the glass in our DFT code, 6 runs (113 atoms): 171 to 384 s each on 16 vCPUs (AMD EPYC, Intel Xeon).", "levels of the glass in our DFT code, once with HSE06 and twice with dielectric-dependent PBE0, 6 runs (113 atoms): 332 to 645 s each on 16 vCPUs (AMD EPYC, Intel Xeon).", "melt and quench of the insulator on the channel with PET-MAD, 10 runs (231 atoms): 539 to 2,672 s each on 16 vCPUs (AMD EPYC, Intel Xeon).", "r²SCAN relaxation of the stack in our DFT code, 10 runs (231 atoms): 239 to 479 s each on 16 vCPUs (AMD EPYC, Intel Xeon)."]}